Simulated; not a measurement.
{"formula": "Sc4PdAl3", "space_group": "P4/mmm", "property": "Bader charges", "method": {"name": "r²SCAN, with Bader's analysis of the density", "program": "our DFT code", "known_error": "In our tests on over 100 crystals, our DFT code's and VASP's mean charges of an element differed by 0.01 e in the median, and by about 0.3 e at most, in perchlorates, where our DFT code's match a calculation with all the electrons."}, "notes": ["Sites are numbered by element in the order of the structure's list, and are given only where an element's atoms differ by 0.05 e or more.", "A Bader charge is not an oxidation state: in a salt it's usually smaller, and in an alloy it also counts how the atoms share the space.", "Our own script averages the atoms' charges, and gives any maximum of the density on a bond between two like atoms of a non-metal or metalloid to those atoms.", "Electrons between the atoms, as in an electride, count as an atom's unless the density has a maximum there."], "values": {"mean_charges_e": {"Sc": 1.38, "Pd": -1.77, "Al": -1.25}, "charges_of_unlike_sites_e": {"Sc1": 1.47, "Sc2": 1.29, "Al1": -1.29, "Al2": -1.23}, "mean_basin_volumes_Å3": {"Sc": 12.1, "Pd": 26.1, "Al": 25.5}}, "structure": {"cell": {"a": 3.373, "c": 13.275}, "sites": [["Sc", "2g", 0, 0, 0.1184], ["Sc", "2g", 0, 0, 0.3732], ["Pd", "1c", 0.5, 0.5, 0], ["Al", "1d", 0.5, 0.5, 0.5], ["Al", "2h", 0.5, 0.5, 0.2464]], "relaxed_in": "r²SCAN", "starting_structure": "a calculated one from the Alexandria database"}, "ground_state": {"method": "r²SCAN", "program": "our DFT code", "energy_above_hull_meV_per_atom": 22, "magnetic_order": "none"}, "run_times": {"this_property": ["Our DFT code, r²SCAN single point with Bader charges (8 atoms, 576 k-points): 20 s on 4 vCPUs (AMD EPYC)."]}}